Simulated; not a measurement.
{"formula": "RbKBeI4", "space_group": "P2_1/m", "property": "electric field gradients and quadrupole couplings", "method": {"name": "r²SCAN+rVV10", "program": "dft", "known_error": "In our tests on 74 crystals, 83 quadrupole couplings of various elements lay typically 10% from the measured ones, and within 25% four times in five, though small ones can be far off."}, "notes": ["The gradients are for atoms at rest. Vzz is the tensor's principal value of largest size. A coupling is the size of eQVzz/h, for the isotope's tabulated quadrupole moment Q (Stone, IAEA, INDC(NDS)-0833, 2021). A site's number counts its element's sites in the structure's order.", "Spin–orbit coupling is left out, which can move the gradients at and beside I. In our tests it moved some heavy elements' by next to nothing, and Bi's in Bi₂Se₃ by over half.", "The remaining notes are on the crystal's structure and ground state.", "The gap of a halide in r²SCAN+rVV10 is typically 25 to 35% too narrow, by our tests.", "With spin–orbit coupling a gap in r²SCAN+rVV10 is usually too narrow, so it needn't be nearer the real one than the gap without."], "values": {"sites": {"Rb": {"Vzz_1e21_V_per_m2": 0.93, "asymmetry": 0.73, "isotope": "87Rb", "quadrupole_coupling_size_MHz": 3.01, "highest_NQR_line_MHz": 1.63}, "K": {"Vzz_1e21_V_per_m2": -0.91, "asymmetry": 0.71, "isotope": "39K", "quadrupole_coupling_size_MHz": 1.33, "highest_NQR_line_MHz": 0.718}, "Be": {"Vzz_1e21_V_per_m2": 0.044, "asymmetry": 0.64, "isotope": "9Be", "quadrupole_coupling_size_MHz": 0.056, "highest_NQR_line_MHz": 0.03}, "I1": {"Vzz_1e21_V_per_m2": 29.6, "asymmetry": 0.17, "Vzz_axis": "towards a neighbouring Be", "isotope": "127I", "quadrupole_coupling_size_MHz": 492, "highest_NQR_line_MHz": 147}, "I2": {"Vzz_1e21_V_per_m2": 30.0, "asymmetry": 0.19, "Vzz_axis": "towards a neighbouring Be", "isotope": "127I", "quadrupole_coupling_size_MHz": 500, "highest_NQR_line_MHz": 149}, "I3": {"Vzz_1e21_V_per_m2": 26.0, "asymmetry": 0.06, "Vzz_axis": "towards a neighbouring Be", "isotope": "127I", "quadrupole_coupling_size_MHz": 432, "highest_NQR_line_MHz": 130}}}, "structure": {"cell": {"a": 7.286, "b": 7.852, "c": 10.095, "beta": 109.93}, "sites": [["Rb", "2e", 0.1879, 0.25, 0.4096], ["K", "2e", 0.3062, 0.25, 0.9644], ["Be", "2e", 0.6888, 0.25, 0.7867], ["I", "2e", 0.8631, 0.25, 0.0405], ["I", "2e", 0.9091, 0.25, 0.6534], ["I", "4f", 0.5188, 0.5017, 0.2724]], "relaxed_in": "r²SCAN+rVV10", "starting_structure": "a calculated one from the Alexandria database"}, "ground_state": {"method": "r²SCAN+rVV10", "program": "dft", "energy_above_hull_meV_per_atom": 0, "magnetic_order": "none"}, "notes_on_the_results": {"notes": ["By Löwdin's projections, I1's p orbital along the axis of Vzz holds 1.62 electrons, and the two across it 1.91 each on average; I2's p orbital along the axis of Vzz holds 1.62 electrons, and the two across it 1.91 each on average; I3's p orbital along the axis of Vzz holds 1.61 electrons, and the two across it 1.90 each on average. These counts move charge from anions to cations, so they compare only between sites with like neighbours, and to about 0.03 electron. In our tests such counts followed large changes of a gradient, but not always those of about 10%."]}, "run_times": {"this_property": ["r²SCAN+rVV10 single point with electric field gradients (14 atoms, 72 k-points): 26 s on 16 vCPUs (Intel Xeon).", "r²SCAN+rVV10 single point (14 atoms, 72 k-points): 23 s on 16 vCPUs (Intel Xeon).", "Together these used 13 vCPU-minutes."]}}